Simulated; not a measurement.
{"formula": "C14H10N4S2", "space_group": "P2_1/c", "property": "relaxed structure and formation energy", "method": {"name": "r²SCAN+rVV10", "program": "dft", "known_error": "On molecular and organic crystals with hydrogen in our tests, none with a Hubbard U, it put 14 formation energies 0.1 eV per atom below their measured enthalpies, and made volumes 5% too small, on average. Its competing phases and elements may have used any of our builds. Put on one zero, their energies agreed within 0.13 meV per atom in nine of ten, but about one magnetic run in fifty ended in another state."}, "notes": ["The hull is built from a list of measured and predicted phases of these elements, in the same method. Most of those were relaxed by a learned potential and then loosely by DFT, which in a few left the potential's cell as it was.", "The formation energy leaves out zero-point energy, which matters with so much hydrogen.", "The cohesive energy is relative to free atoms, and not to free molecules.", "An organic compound can lie far above the hull and still keep, since its bonds change only over high barriers.", "The groups are judged by their atoms' distances, and leave out bonds to metals.", "A label such as C1 counts that element's sites, in the structure's order.", "The formation energy is relative to graphite, H₂ molecules, N₂ molecules and orthorhombic S₈.", "Our list of phases has no other structure of this formula, so none was compared.", "In a crystal of molecules, the gap in r²SCAN+rVV10 was typically 35 to 45% narrower than by G₀W₀ in our tests."], "caution": "Some of these results are doubtful; see the notes after them.", "structure": {"cell": {"a": 3.833, "b": 6.985, "c": 23.717, "beta": 102.99}, "sites": [["C", "4e", 0.012, 0.029, 0.4715], ["C", "4e", 0.0436, 0.5361, 0.1287], ["C", "4e", 0.1131, 0.2103, 0.3867], ["C", "4e", 0.0999, 0.0661, 0.5802], ["C", "4e", 0.2666, 0.5387, 0.3601], ["C", "4e", 0.2867, 0.192, 0.7972], ["C", "4e", 0.3631, 0.61, 0.3122], ["H", "4e", 0.1227, 0.4879, 0.1732], ["H", "4e", 0.2186, 0.605, 0.3987], ["H", "4e", 0.2295, 0.2046, 0.5833], ["H", "4e", 0.2773, 0.3349, 0.7795], ["H", "4e", 0.42, 0.7436, 0.8027], ["N", "4e", 0.2159, 0.1553, 0.8502], ["N", "4e", 0.3754, 0.465, 0.2733], ["S", "4e", 0.1936, 0.2499, 0.4604]], "relaxed_in": "r²SCAN+rVV10", "before_relaxation": {"source": "a measured one from the Crystallography Open Database", "space_group": "P2_1/c", "cell": {"a": 3.913, "b": 7.475, "c": 22.656, "beta": 95.45}, "sites": [["C", "4e", 0.0078, 0.04, 0.471], ["C", "4e", 0.0661, 0.5973, 0.1302], ["C", "4e", 0.0977, 0.2481, 0.3893], ["C", "4e", 0.1156, 0.0215, 0.5833], ["C", "4e", 0.2326, 0.5688, 0.3705], ["C", "4e", 0.282, 0.1178, 0.7983], ["C", "4e", 0.33, 0.6543, 0.3221], ["H", "4e", 0.1377, 0.5744, 0.1698], ["H", "4e", 0.1941, 0.6197, 0.4067], ["H", "4e", 0.223, 0.1319, 0.589], ["H", "4e", 0.2821, 0.2237, 0.7767], ["H", "4e", 0.3711, 0.7234, 0.82], ["N", "4e", 0.2023, 0.1087, 0.855], ["N", "4e", 0.3595, 0.537, 0.2771], ["S", "4e", 0.1954, 0.2495, 0.4656]]}}, "values": {"formation_energy_eV_per_atom": 0.084, "energy_above_hull_meV_per_atom": 264, "cohesive_energy_eV_per_atom": 5.14, "band_gap_eV": 2.25, "gap_is_direct": false, "least_direct_gap_eV": 2.27, "density_g_per_cm3": 1.6, "volume_Å3_per_atom": 10.31, "magnetic_order": "none", "covalent_groups_of_non_metals_per_formula_unit": {"C14H10N4S2": 1}, "dimensions_of_bonding": 0, "is_polar": false, "nearest_neighbours_Å": {"C–H": 1.08, "C–N": 1.31, "C–C": 1.37, "C–S": 1.73}, "neighbours": {"C1": "2 C at 1.38 and 1.43 Å (129° apart) and 1 S at 1.74 Å", "C2 and C4": "1 H at 1.08 Å and 2 C at 1.37 to 1.41 Å (C–C–C 112 to 114°)", "C3": "1 C at 1.37 Å, 1 N at 1.39 Å (C–C–N 127°) and 1 S at 1.73 Å", "C5 and C7": "1 H at 1.08 Å, 1 C at 1.37 Å and 1 N at 1.38 Å (C–C–N 106 to 110°)", "C6": "1 H at 1.08 Å and 2 N at 1.31 and 1.37 Å (N–C–N 111°)", "H1, H2, H3, H4 and H5": "1 C at 1.08 Å", "N1": "3 C (1 at 1.37, 1 at 1.38 and 1 at 1.39 Å)", "N2": "2 C at 1.31 and 1.38 Å (106° apart)", "S": "2 C at 1.73 and 1.74 Å (91° apart)"}, "lowest_mixture_of_other_formulas": [{"formula": "C", "share_of_atoms": 0.433}, {"formula": "(NH4)2S", "space_group": "Fm-3m", "share_of_atoms": 0.275, "formation_energy_eV_per_atom": -0.377, "structure_is_from": "OQMD"}, {"formula": "C3H6N6", "space_group": "P2_1/c", "share_of_atoms": 0.167, "formation_energy_eV_per_atom": -0.23}, {"formula": "(NH4)2S5", "space_group": "P2_1/c", "share_of_atoms": 0.125, "formation_energy_eV_per_atom": -0.3, "structure_is_from": "the Materials Project"}], "energy_above_that_mixture_meV_per_atom": 264}, "measured": ["Measured at 291 K: a = 3.913 Å, b = 7.475 Å, c = 22.656 Å and β = 95.45° (Wang et al., CrystEngComm, 2011; COD 7205503). The relaxed volume is 6.2% smaller. In the measured cell, the relaxed fractional coordinates put the farthest atom 0.83 Å from its measured place."], "notes_on_the_results": {"notes": ["DFT reaches this structure both by itself and after a learned potential has taken the relaxation's first steps. No distortion of lower symmetry was looked for, except any that an order of spins or orbitals brings, so the crystal may be unstable against one.", "The crystal's relaxation moved far from the starting structure.", "Its volume ends 6% smaller and its cell's b ends 7% shorter than in the measured structure from which it began. The calculation leaves out thermal and zero-point expansion.", "The strongest bonds, judged by their lengths, form separate C₁₄H₁₀N₄S₂ groups, and the shortest contact between those is H–H at 2.29 Å. Between atoms other than H it is C–N at 3.35 Å.", "No moments survive from a start with parallel spins.", "The band gap is indirect, from the zone-boundary point k = (0.5, 0, −1) to a point near k = (0.5, 0.39, −1). The least direct gap lies at a point near k = (0.5, 0.37, −1). Here k is in the reciprocal axes of the conventional cell."]}, "run_times": {"relaxation_and_ground_state": ["The learned potential PET-MAD, first guess at the structure, which DFT may not use (60 atoms): 32 s on 4 vCPUs (AMD EPYC).", "r²SCAN+rVV10 single point, 2 runs (60 atoms, 18 k-points, spin-polarised): 21 to 24 s each on 16 vCPUs (Intel Xeon).", "r²SCAN+rVV10 relaxation, 5 runs (60 atoms): from 12 s (15 k-points, 2 steps) to 68 s (18 k-points, 20 steps) on 16 vCPUs (Intel Xeon), summing to 3.2 min.", "r²SCAN+rVV10 single point with band energies, 5 runs (60 atoms, 18 k-points): from 8 s (bands at 9 k-points) to 32 s (bands at 61 k-points) on 16 vCPUs (Intel Xeon), summing to 1.9 min.", "Together these used 95 vCPU-minutes."]}}